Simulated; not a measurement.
{"material": "amorphous SiO₂/largely crystalline HfO₂ with an oxide layer of Li", "family": "dipole layers between amorphous silica and largely crystalline hafnia", "design": {"dopant": "Li", "codopant": null, "share": 50}, "added_cations_1e14_per_cm2": {"Li": 7.26}, "method": "Learned potentials made this structure. NEP89 quenched the two films, and PET-MAD relaxed them, and then, with every mass set to 25 u, melted the middle of the stack at 5000 K, held it at 3200 K for 4.5 ps, cooled it to 1400 K in 9 ps and then to 100 K, and relaxed it. r²SCAN at 500 eV (PAW, Γ point, dipole correction) then relaxed it for up to 12 steps, towards 0.12 eV/Å. Atoms tagged 0 stayed where the potentials put them, and those tagged 2 moved as one body. The undoped stacks' and crystalline oxides' values were calculated beforehand in the DFT code, with the same PAW files. A threshold shift is the vacuum step of a blank, which is the same stack with a layer of HfO₂, less this stack's.", "check_against_measurements": "This method missed its check: for six elements, differences between mean shifts were 0.32 V off, where 0.25 was allowed and predicting no change gives 0.44. That supports a large change's direction, and not its size. The other quantities are unchecked. No measured shift was compared for Li.", "limits": "There is no silicon channel, gate metal or fixed charge, and the layer was put at the interface by hand. The potentials have no explicit long-range electrostatics. PET-MAD's energies favour large dipoles more than r²SCAN's do, so it probably exaggerates differences between layers. The slab's free faces can set its gap. The melt's height is fixed by an assumed volume for each oxide, which the added thickness mostly repeats.", "note": "This is one small glass. Its step scatters from glass to glass by 0.6 to 1.2 V, depending on the layer, so only the mean of many is a prediction. A state's shares are as the DFT code divides it among the atoms, and another division would give other shares.", "zero_of_the_shifts": "The blank only adds HfO₂ to HfO₂, which should shift nothing, yet its vacuum step lies 0.26 ± 0.05 V from that of the stack with no layer, for an unknown cause. So the zero of these shifts is unsure by about that much, and those from the blank were mostly more negative than the measured ones.", "threshold_shift_of_all_cells_V": {"mean": -0.852, "standard_error": 0.079, "cells": 126, "mean_from_the_stack_with_no_layer": -0.586}, "r2SCAN": {"vacuum_step_hafnia_less_silica_eV": -0.728, "slab_gap_eV": 4.154, "highest_filled_state_shares": {"O": 0.95, "Si": 0.0, "Hf": 0.05, "Li": 0.0}, "lowest_empty_state_shares": {"O": 0.52, "Si": 0.01, "Hf": 0.43, "Li": 0.04}, "threshold_shift_V": -0.568, "largest_force_left_eV_per_angstrom": 0.084, "dopants": {"Li": {"effective_coordination_number": 2.87, "oxygen_bond_angstrom": 1.912, "share_of_its_oxygens_on_Si": 0.88, "share_of_its_oxygens_on_Hf": 0.35}}, "Si_O_Si_bridges": 40, "oxygens_on_one_Si": 16, "O_O_bonds": 0}, "structure_from_the_learned_potentials": {"cell_angstrom": [10.5, 10.5, 27.0], "elements": "O O Si O O O O Si O O O Si O O O Si O Si Si O O O O O O O Si O Si Si O O O Si O O Si O Si O Si O O O O Si O O Si O Si O O O O Si O O Si O O Si Si O O Si Si O Si Si O O O O Hf O O O O O O O O O Hf Hf O Hf Hf O O Hf O Hf O O O Hf O Hf Hf O O O O O O Hf Hf O O O Hf Hf O O Hf O Hf O O Hf O O O Hf O O O O Hf Hf O Hf O O O Hf O O O O Hf Hf Li Li Li O Li Li O Li O O Li Li", "tags": "100010011000011001001011001001101010111110011001111100111000010011110011221211122212221211122112112121212221221112121211222212211112221121112121111111111111", "positions_angstrom": [[6.474, 9.024, 9.68], [10.329, 9.98, 5.253], [3.38, 1.358, 5.956], [6.757, 5.049, 8.15], [8.656, 7.556, 10.066], [6.169, 8.656, 5.453], [4.841, 9.188, 7.635], [1.545, 8.628, 10.901], [3.224, 4.859, 11.754], [3.032, 5.545, 5.028], [8.821, 7.913, 5.329], [7.364, 7.682, 5.997], [7.902, 3.769, 6.181], [4.504, 7.171, 12.304], [3.995, 9.686, 10.024], [0.332, 0.782, 6.072], [10.494, 8.426, 7.362], [4.335, 2.02, 8.909], [10.331, 9.633, 8.451], [9.469, 2.91, 8.177], [9.08, 4.692, 10.229], [4.723, 3.605, 8.778], [4.634, 5.999, 9.815], [5.585, 0.955, 8.99], [10.488, 4.592, 6.473], [1.016, 7.548, 5.063], [10.067, 3.722, 9.464], [3.54, 8.05, 5.691], [9.413, 3.357, 6.617], [3.736, 6.363, 11.164], [7.323, 7.044, 15.889], [0.295, 0.471, 7.675], [3.413, 1.701, 10.289], [10.304, 8.426, 5.731], [2.444, 7.304, 10.69], [1.853, 0.997, 5.636], [9.161, 7.88, 11.595], [0.235, 8.279, 11.828], [3.555, 0.236, 11.196], [1.805, 5.978, 13.581], [0.0, 2.559, 12.161], [9.912, 2.078, 5.749], [6.963, 6.157, 5.693], [6.453, 4.42, 10.766], [0.903, 4.566, 8.958], [3.625, 4.202, 5.794], [1.872, 6.428, 7.194], [8.259, 9.137, 12.09], [7.837, 8.494, 9.022], [0.894, 9.256, 9.575], [5.682, 4.797, 9.401], [7.576, 0.655, 13.605], [3.558, 1.579, 7.563], [3.666, 2.724, 5.105], [3.056, 3.781, 14.453], [5.247, 9.841, 9.04], [2.203, 9.909, 11.697], [4.324, 0.111, 5.489], [2.386, 6.914, 5.71], [5.187, 4.408, 6.162], [7.48, 7.823, 7.596], [7.961, 9.613, 13.688], [4.714, 9.126, 6.034], [2.556, 3.998, 7.018], [6.871, 5.476, 13.646], [6.957, 5.622, 15.255], [2.346, 4.547, 13.2], [10.386, 1.054, 12.571], [6.7, 4.818, 6.539], [1.29, 4.928, 7.43], [8.011, 4.448, 15.789], [8.794, 9.807, 8.881], [6.341, 5.73, 21.907], [1.091, 8.484, 20.147], [2.613, 3.282, 16.386], [1.082, 5.756, 19.956], [9.92, 4.468, 18.223], [4.612, 10.173, 16.261], [1.311, 3.416, 12.596], [4.594, 8.486, 20.135], [4.593, 0.51, 19.95], [6.341, 0.48, 21.903], [9.384, 9.144, 14.371], [2.838, 5.731, 21.901], [9.843, 9.604, 20.444], [8.089, 1.767, 21.54], [3.072, 4.448, 17.994], [8.089, 7.016, 21.537], [1.24, 0.517, 17.814], [0.73, 2.062, 16.523], [10.004, 7.627, 18.131], [4.591, 1.768, 21.534], [4.589, 3.234, 20.145], [4.599, 0.863, 17.862], [6.332, 1.853, 18.263], [9.84, 8.168, 21.972], [4.708, 2.502, 16.387], [7.904, 0.516, 17.912], [6.338, 8.171, 21.959], [4.574, 5.807, 17.829], [4.59, 7.02, 21.529], [6.262, 9.826, 18.268], [6.338, 2.921, 21.968], [6.162, 4.574, 18.337], [1.086, 3.231, 20.144], [9.838, 5.726, 21.907], [8.097, 8.48, 20.147], [9.831, 8.671, 16.408], [9.836, 4.35, 20.437], [9.837, 2.919, 21.965], [2.925, 9.833, 18.3], [9.841, 10.302, 18.142], [6.472, 3.306, 16.869], [2.837, 4.352, 20.437], [1.238, 9.568, 16.331], [2.844, 8.17, 21.958], [3.126, 8.595, 16.575], [9.844, 0.478, 21.916], [9.804, 3.554, 16.535], [2.583, 6.893, 17.486], [2.838, 2.92, 21.964], [2.844, 9.603, 20.433], [8.096, 0.505, 19.959], [4.592, 5.756, 19.952], [0.124, 6.973, 15.822], [1.089, 1.767, 21.536], [2.845, 0.479, 21.901], [5.535, 5.123, 15.983], [4.964, 7.682, 17.402], [7.948, 9.649, 16.421], [8.025, 4.821, 11.941], [6.34, 4.352, 20.439], [8.087, 3.227, 20.144], [1.087, 7.018, 21.536], [8.311, 2.152, 16.782], [8.973, 6.534, 12.443], [8.088, 5.755, 19.955], [0.693, 6.157, 17.654], [9.12, 3.334, 12.616], [2.795, 1.815, 17.879], [1.086, 0.509, 19.955], [4.07, 8.108, 14.954], [6.347, 9.603, 20.434], [6.153, 8.724, 16.147], [2.28, 3.367, 10.71], [0.327, 9.954, 13.227], [0.196, 6.69, 13.977], [6.566, 8.826, 14.09], [6.155, 7.179, 13.1], [4.615, 9.044, 13.304], [1.005, 4.577, 16.175], [5.807, 1.024, 13.454], [0.172, 2.628, 10.505], [4.508, 0.351, 12.437], [3.402, 6.865, 13.858], [8.574, 0.883, 12.092]]}, "structure_after_r2SCAN": {"cell_angstrom": [10.5, 10.5, 27.0], "elements": "O O Si O O O O Si O O O Si O O O Si O Si Si O O O O O O O Si O Si Si O O O Si O O Si O Si O Si O O O O Si O O Si O Si O O O O Si O O Si O O Si Si O O Si Si O Si Si O O O O Hf O O O O O O O O O Hf Hf O Hf Hf O O Hf O Hf O O O Hf O Hf Hf O O O O O O Hf Hf O O O Hf Hf O O Hf O Hf O O Hf O O O Hf O O O O Hf Hf O Hf O O O Hf O O O O Hf Hf Li Li Li O Li Li O Li O O Li Li", "tags": "100010011000011001001011001001101010111110011001111100111000010011110011221211122212221211122112112121212221221112121211222212211112221121112121111111111111", "positions_angstrom": [[6.469, 9.024, 9.672], [10.329, 9.98, 5.253], [3.38, 1.358, 5.956], [6.757, 5.049, 8.15], [8.653, 7.536, 10.036], [6.169, 8.656, 5.453], [4.841, 9.188, 7.635], [1.528, 8.627, 10.884], [3.209, 4.871, 11.661], [3.032, 5.545, 5.028], [8.821, 7.913, 5.329], [7.364, 7.682, 5.997], [7.902, 3.769, 6.181], [4.486, 7.194, 12.19], [3.989, 9.697, 10.015], [0.332, 0.782, 6.072], [10.494, 8.426, 7.362], [4.332, 2.023, 8.908], [10.331, 9.633, 8.451], [9.469, 2.91, 8.177], [9.081, 4.71, 10.206], [4.723, 3.605, 8.778], [4.613, 6.016, 9.725], [5.584, 0.96, 8.988], [10.488, 4.592, 6.473], [1.016, 7.548, 5.063], [10.059, 3.723, 9.455], [3.54, 8.05, 5.691], [9.413, 3.357, 6.617], [3.712, 6.372, 11.071], [7.206, 6.995, 15.765], [0.295, 0.471, 7.675], [3.386, 1.703, 10.266], [10.304, 8.426, 5.731], [2.406, 7.3, 10.619], [1.853, 0.997, 5.636], [9.14, 7.889, 11.567], [0.213, 8.282, 11.797], [3.53, 0.247, 11.18], [1.787, 5.999, 13.476], [-0.023, 2.566, 12.137], [9.912, 2.078, 5.749], [6.963, 6.157, 5.693], [6.432, 4.441, 10.742], [0.911, 4.547, 8.958], [3.625, 4.202, 5.794], [1.872, 6.428, 7.194], [8.213, 9.15, 11.994], [7.833, 8.497, 9.017], [0.906, 9.286, 9.564], [5.669, 4.807, 9.378], [7.531, 0.667, 13.515], [3.558, 1.579, 7.563], [3.666, 2.724, 5.105], [3.038, 3.774, 14.333], [5.245, 9.847, 9.038], [2.198, 9.893, 11.69], [4.324, 0.111, 5.489], [2.386, 6.914, 5.71], [5.187, 4.408, 6.162], [7.48, 7.823, 7.596], [7.881, 9.615, 13.592], [4.714, 9.126, 6.034], [2.556, 3.998, 7.018], [6.784, 5.475, 13.508], [6.84, 5.582, 15.12], [2.33, 4.564, 13.108], [10.373, 1.071, 12.579], [6.7, 4.818, 6.539], [1.29, 4.928, 7.43], [7.875, 4.388, 15.617], [8.794, 9.807, 8.881], [6.2, 5.649, 21.707], [0.95, 8.403, 19.947], [2.476, 3.198, 16.224], [0.941, 5.676, 19.755], [9.797, 4.357, 18.0], [4.483, 10.123, 16.083], [1.287, 3.446, 12.502], [4.453, 8.405, 19.935], [4.452, 0.43, 19.75], [6.2, 0.399, 21.703], [9.304, 9.12, 14.241], [2.697, 5.651, 21.701], [9.702, 9.523, 20.244], [7.948, 1.686, 21.34], [2.902, 4.374, 17.818], [7.948, 6.935, 21.337], [1.106, 0.43, 17.609], [0.608, 1.972, 16.322], [9.906, 7.541, 17.971], [4.45, 1.688, 21.334], [4.448, 3.154, 19.944], [4.47, 0.809, 17.678], [6.209, 1.783, 18.079], [9.699, 8.088, 21.772], [4.581, 2.439, 16.22], [7.784, 0.454, 17.721], [6.197, 8.091, 21.759], [4.42, 5.735, 17.64], [4.449, 6.94, 21.328], [6.128, 9.758, 18.064], [6.197, 2.84, 21.768], [6.013, 4.5, 18.152], [0.945, 3.151, 19.944], [9.696, 5.646, 21.707], [7.955, 8.4, 19.946], [9.693, 8.569, 16.258], [9.695, 4.27, 20.237], [9.696, 2.838, 21.764], [2.788, 9.751, 18.102], [9.714, 10.218, 17.951], [6.347, 3.24, 16.7], [2.696, 4.271, 20.237], [1.109, 9.472, 16.126], [2.703, 8.09, 21.758], [2.997, 8.515, 16.4], [9.703, 0.398, 21.716], [9.675, 3.468, 16.291], [2.444, 6.799, 17.261], [2.697, 2.84, 21.764], [2.702, 9.523, 20.233], [7.955, 0.424, 19.759], [4.45, 5.675, 19.751], [-0.071, 6.854, 15.644], [0.948, 1.687, 21.336], [2.704, 0.399, 21.701], [5.412, 5.077, 15.813], [4.815, 7.611, 17.268], [7.828, 9.587, 16.247], [8.013, 4.828, 11.901], [6.199, 4.272, 20.238], [7.946, 3.147, 19.944], [0.946, 6.937, 21.336], [8.194, 2.092, 16.614], [8.953, 6.544, 12.418], [7.947, 5.674, 19.755], [0.554, 6.05, 17.456], [9.104, 3.352, 12.609], [2.658, 1.734, 17.702], [0.945, 0.428, 19.755], [4.037, 8.051, 14.825], [6.206, 9.523, 20.233], [6.013, 8.664, 16.026], [2.24, 3.382, 10.643], [0.292, 9.96, 13.25], [0.103, 6.591, 13.819], [6.489, 8.826, 13.965], [6.128, 7.192, 12.968], [4.592, 9.056, 13.222], [0.878, 4.48, 15.942], [5.751, 1.076, 13.455], [0.118, 2.6, 10.481], [4.48, 0.381, 12.416], [3.395, 6.853, 13.71], [8.566, 0.89, 12.037]]}, "run_times": ["melt and quench of 2 cells with the learned potential PET-MAD, 64 runs (156 atoms): 1,979 to 5,468 s each on 4 vCPUs (AMD EPYC, Intel Xeon).", "r²SCAN relaxation, 126 runs (156 atoms): 79 to 797 s each on 16 vCPUs (AMD EPYC, Intel Xeon).", "HSE06 single point, 4 runs (156 atoms): 360 to 636 s each on 16 vCPUs (AMD EPYC, Intel Xeon)."]}